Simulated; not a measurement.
{"formula": "SrGeO3", "space_group": "C2/c", "property": "relaxed structure and formation energy", "method": {"name": "r²SCAN", "program": "dft", "known_error": "On oxides and halides in our tests, it missed measured formation enthalpies by 0.07 eV per atom and volumes by 1% on average. Its competing phases and elements may have used one too. Put on one zero, their energies agreed within 0.13 meV per atom in nine of ten, but about one magnetic run in fifty ended in another state."}, "notes": ["A learned potential took the relaxation's first steps, and DFT finished it. No distortion of lower symmetry was looked for, except any that an order of spins or orbitals brings, so the crystal may be unstable against one.", "The hull is built from a list of measured and predicted phases of these elements, in the same method. Most of those were relaxed by a learned potential and then loosely by DFT, which in a few left the potential's cell as it was.", "A label such as Sr1 counts that element's sites, in the structure's order.", "The formation energy is relative to fcc Sr (ferromagnetic in r²SCAN, unlike the real metal; the moments lower that metal by about 8 meV per Sr atom), diamond Ge and O₂ molecules.", "The gap in r²SCAN is typically 20 to 30% too narrow, by our tests."], "structure": {"cell": {"a": 12.563, "b": 7.273, "c": 11.265, "beta": 111.34}, "sites": [["Sr", "4c", 0.25, 0.25, 0], ["Sr", "8f", 0.0858, 0.2437, 0.4993], ["Ge", "4e", 0, 0.8433, 0.25], ["Ge", "8f", 0.1295, 0.4525, 0.2464], ["O", "4e", 0, 0.3505, 0.25], ["O", "8f", 0.0506, 0.0612, 0.899], ["O", "8f", 0.1161, 0.3011, 0.7486], ["O", "8f", 0.1252, 0.4067, 0.0951], ["O", "8f", 0.2277, 0.4038, 0.3944]], "relaxed_in": "r²SCAN", "before_relaxation": {"source": "a measured one from the Crystallography Open Database", "space_group": "C2/c", "cell": {"a": 12.533, "b": 7.262, "c": 11.259, "beta": 111.3}, "sites": [["Sr", "4c", 0.25, 0.25, 0], ["Sr", "8f", 0.086, 0.2433, 0.4993], ["Ge", "4e", 0, 0.8428, 0.25], ["Ge", "8f", 0.1292, 0.4526, 0.2463], ["O", "4e", 0, 0.3523, 0.25], ["O", "8f", 0.0503, 0.0606, 0.8969], ["O", "8f", 0.113, 0.3035, 0.7483], ["O", "8f", 0.1262, 0.4063, 0.0959], ["O", "8f", 0.2273, 0.4022, 0.3927]]}}, "values": {"formation_energy_eV_per_atom": -2.517, "energy_above_hull_meV_per_atom": 0, "cohesive_energy_eV_per_atom": 5.36, "band_gap_eV": 4.13, "gap_is_direct": false, "least_direct_gap_eV": 4.18, "density_g_per_cm3": 4.33, "volume_Å3_per_atom": 15.98, "magnetic_order": "none", "dimensions_of_bonding": 3, "is_polar": false, "nearest_neighbours_Å": {"Ge–O": 1.71, "Sr–O": 2.45}, "neighbours": {"Sr1 and Sr2": "8 O at 2.45 to 2.75 Å", "Ge1 and Ge2": "4 O at 1.71 to 1.80 Å [GeO₄ tetrahedron, angles 103 to 133°]", "O1 and O3": "2 Ge at 1.80 Å (131° apart) and 2 Sr at 2.73 to 2.74 Å", "O2, O4 and O5": "1 Ge at 1.71 to 1.72 Å and 3 Sr at 2.45 to 2.75 Å"}, "shortest_distances_of_other_pairs_Å": {"Ge–Ge": 3.28, "Sr–Ge": 3.43}, "lowest_mixture_of_other_formulas": [{"formula": "SrGe2O5", "space_group": "C2/c", "share_of_atoms": 0.533, "formation_energy_eV_per_atom": -2.251, "structure_is_by_analogy": true}, {"formula": "Sr2GeO4", "space_group": "Pna2_1", "share_of_atoms": 0.467, "formation_energy_eV_per_atom": -2.746, "structure_is_from": "the Materials Project"}], "energy_above_that_mixture_meV_per_atom": -35}, "measured": ["Measured at 293 K: a = 12.533 Å, b = 7.262 Å, c = 11.259 Å and β = 111.30° (Nishi, Acta Crystallographica C, 1997; COD 2006043). The relaxed volume is 0.4% larger. In the measured cell, the relaxed fractional coordinates put every atom within 0.05 Å of its measured place.", "Measured: band gap 5.2 eV (optical transmission).", "Measured on SrGeO3 (triclinic, P-1): density 4.47 g/cm³ (direct density measurement).", "Measured on SrGeO3 (cubic perovskite, Pm-3m): smallest direct gap 3.5 eV.", "Measured: volume 15.91 Å³/atom (293 K, diffraction)."], "notes_on_the_results": {"notes": ["Through its 8 O, each Sr shares edges with 6 Sr and 4 Ge, and corners with 2 Sr and 2 Ge. Through its 4 O, each Ge shares edges with 4 Sr, and corners with 2 Sr and 2 Ge (Ge–O–Ge 131°).", "Another structure of this formula, a measured one (COD 1530475) in space group P-1, lies 5 meV per atom below the crystal, which counts as a tie, and its volume is about 6% smaller.", "The relaxed crystal is itself among the listed phases, one from the Materials Project, and the Materials Project or the COD lists a sample in its space group.", "No moments survive from a start with parallel spins.", "The band gap is indirect, from a point near k = (0.14, 0, 0.26) to Γ. At their nearest, the two edges' k-points lie 0.19 Å⁻¹ apart. The least direct gap lies at Γ. Here k is in the reciprocal axes of the conventional cell."]}, "run_times": {"relaxation_and_ground_state": ["The learned potential PET-MAD, first guess at the structure, which DFT may not use (30 atoms): 10 s on 4 vCPUs (Intel Xeon).", "r²SCAN single point, 2 runs (30 atoms): 50 s (75 k-points) and 73 s (24 k-points, spin-polarised) on 4 vCPUs (Intel Xeon).", "r²SCAN relaxation (30 atoms, 24 k-points, 4 steps): 67 s on 4 vCPUs (AMD EPYC 7R43).", "r²SCAN single point with band energies, 3 runs (30 atoms, 24 k-points): from 13 s (bands at 11 k-points) to 31 s (bands at 55 k-points) on 4 vCPUs, summing to 61 s.", "Together these used 17 vCPU-minutes."]}}